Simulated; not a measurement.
{"formula": "Li2NiMn2O6", "space_group": "Cmce", "property": "magnetic ordering temperature, exchange couplings and magnons", "method": {"name": "r²SCAN+U (U = 2.4 eV on Ni and 1.7 eV on Mn) fit to collinear orders' energies, with a classical Monte Carlo", "program": "The DFT code and UppASD 6.0.2", "known_error": "On oxides and fluorides with a U it was mostly too low, and came within a quarter of the measured ordering temperature for 7 of 9 in our first test but only 1 of 11 in a second, where it gave 0.1 to 2 times the measured one, and it was far too high for a ferromagnetic iodide."}, "notes": ["These values belong to the calculated collinear order, which may well not be the real one, and another order would have others.", "The couplings are from the energies of collinear orders, with the relaxed crystal held. 22 runs were made, in cells of up to 44 atoms. The k-meshes have 24 to 48 points.", "The model leaves out anisotropy, which can hold a collinear order against a small gain.", "The Curie–Weiss temperature is much rougher than an ordering temperature, and can have the wrong sign where couplings compete.", "A coupling's neighbours are the number of such pairs that an atom of its first site has, on average.", "With a U the couplings and magnons may still be too strong. Classical spins order too low, which can hide that in the temperature.", "The remaining notes are on the crystal's structure and ground state.", "In our tests on oxides, the gap in r²SCAN with a U missed measured ones by 0.5 eV on average, and was about as often too wide as too narrow.", "r²SCAN+U can choose the wrong magnetic order, or give one to a crystal that really has none."], "caution": "Some of these results are doubtful; see the notes after them.", "values": {"neel_temperature_K": null, "mean_field_temperature_K": null, "curie_weiss_temperature_K": -22, "model_keeps_the_order": false, "magnon_bandwidth_meV": null, "mean_spins_with_what_they_induce_μB": {"Ni": 2.0, "Mn": 3.0}, "chief_couplings": [{"pair": "Mn–Mn", "distance_Å": 2.81, "neighbours": 1, "spins": "parallel", "J_meV": 1.82}, {"pair": "Mn–Mn", "distance_Å": 2.91, "neighbours": 2, "spins": "parallel", "J_meV": 3.29}, {"pair": "Mn–Mn", "distance_Å": 4.98, "neighbours": 4, "spins": "parallel", "J_meV": 0.32}, {"pair": "Mn–Mn", "distance_Å": 4.98, "neighbours": 2, "spins": "parallel", "J_meV": 0.15}, {"pair": "Mn–Mn", "distance_Å": 5.72, "neighbours": 2, "spins": "parallel", "J_meV": -0.47}, {"pair": "Mn–Mn", "distance_Å": 6.29, "neighbours": 4, "spins": "opposed", "J_meV": 0.03}, {"pair": "Ni–Mn", "distance_Å": 2.86, "neighbours": 4, "spins": "opposed", "J_meV": -5.79}, {"pair": "Ni–Mn", "distance_Å": 2.91, "neighbours": 2, "spins": "opposed", "J_meV": -5.23}, {"pair": "Ni–Mn", "distance_Å": 5.24, "neighbours": 4, "spins": "parallel", "J_meV": 0.04}, {"pair": "Ni–Mn", "distance_Å": 5.72, "neighbours": 2, "spins": "opposed", "J_meV": 4.64}, {"pair": "Ni–Ni", "distance_Å": 4.98, "neighbours": 4, "spins": "parallel", "J_meV": 0.04}]}, "structure": {"cell": {"a": 8.635, "b": 4.976, "c": 10.087}, "sites": [["Li", "8e", 0.25, 0.0802, 0.25], ["Ni", "4a", 0, 0, 0], ["Mn", "8d", 0.3372, 0, 0], ["O", "8f", 0, 0.1483, 0.5992], ["O", "16g", 0.1812, 0.1778, 0.8951]], "relaxed_in": "r²SCAN+U (U = 2.4 eV on Ni and 1.7 eV on Mn)", "starting_structure": "a measured one from the Crystallography Open Database"}, "ground_state": {"method": "r²SCAN+U", "program": "dft", "energy_above_hull_meV_per_atom": 85, "magnetic_order": "antiferromagnetic", "kind_of_order_is_decided_in_this_method": false}, "notes_on_the_results": {"notes": ["They are fitted to E = −Σ J e·e over pairs of unit vectors, so a positive J favours parallel spins. There are 16 couplings, out to 6.3 Å, which take in those of longer bonds. Of the couplings, 5 are too small to tell from none, and taken as none. The fit has no separate term for 2 bonds within that reach. The fit misses the energies by 0.02 meV per spin, where those energies span 21 meV per spin.", "All of one atom's couplings add up to: Ni +24.6, Mn +21.2 meV. In such a sum each counts as positive where it favours this order. In the model, parallel spins lie 16 meV per spin above this order, with the structure held.", "Cooled in UppASD, the model ends in a spiral or canted state, 1.4 meV per spin below this order. That gain is 11.4% of the cooled state's energy. In that state the Ni–Mn pairs at 2.86 Å that are opposed in this order have a mean cosine of −0.78, and the Ni–Mn pairs at 5.72 Å that are opposed in this order have a mean cosine of +0.47.", "In a classical Monte Carlo (UppASD) the cooled state orders at 38 K, against 98 K in mean field. Since that state isn't the collinear order that was calculated, neither of its temperatures is given as a value. In one direction its order has next to no stiffness, since its layers or chains are hardly coupled or since couplings cancel, and a lone layer or chain of such spins never quite orders. So the Monte Carlo's figure is only an estimate: the temperature at which the order spreads across the finite sample that was simulated, or across one of its layers. Whether and where the real crystal orders would depend on its anisotropy and on quantum fluctuations, which are left out.", "With the same couplings, quantum spins that all had one S would have mean-field and Curie–Weiss temperatures (S + 1)/S times as large as these classical ones. But the model's moments differ in size, and if the real spins do too, no such factor holds.", "The remaining notes are on the crystal's structure and ground state.", "The magnetic order is undecided, since the lowest states are too close to rank with confidence.", "The gap depends on the order: in r²SCAN+U and on the same k-points, another state, with a net moment of 4.0 μB per formula unit, has a gap that is 0.07 eV narrower."]}, "run_times": {"this_property": ["r²SCAN+U single point, 6 runs (22 atoms, 48 k-points, spin-polarised): 21 to 36 s each on 4 vCPUs (AMD EPYC), summing to 2.6 min.", "r²SCAN+U single point, 16 runs (44 atoms, 24 k-points, spin-polarised): 11 to 36 s each on 16 vCPUs (AMD EPYC), summing to 5.5 min.", "UppASD, classical Heisenberg Monte Carlo temperature scan with the model's ground state (6 spins and 58 couplings per cell, supercells of some thousands of spins): 47 s on 16 vCPUs (AMD EPYC).", "Together these used 1.9 vCPU-hours."]}}